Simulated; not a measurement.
{"formula": "SrMnAuP", "space_group": "P4/nmm", "property": "Bader charges", "method": {"name": "r²SCAN, with Bader's analysis of the density", "program": "our DFT code", "known_error": "In our tests on over 100 crystals, our DFT code's and VASP's mean charges of an element differed by 0.01 e in the median, and by about 0.3 e at most, in perchlorates, where our DFT code's match a calculation with all the electrons."}, "notes": ["A Bader charge is not an oxidation state: in a salt it's usually smaller, and in an alloy it also counts how the atoms share the space.", "Our own script averages the atoms' charges, and gives any maximum of the density on a bond between two like atoms of a non-metal or metalloid to those atoms.", "Electrons between the atoms, as in an electride, count as an atom's unless the density has a maximum there.", "The values leave out spin–orbit coupling.", "The remaining notes are on the crystal's structure and ground state.", "r²SCAN can give a metal moments that are too large, or that the real one lacks, and can choose the wrong order."], "values": {"mean_charges_e": {"Sr": 1.43, "Mn": 0.76, "Au": -0.6, "P": -1.59}, "mean_basin_volumes_Å3": {"Sr": 19.0, "Mn": 12.6, "Au": 27.2, "P": 27.8}}, "structure": {"origin_choice": 2, "cell": {"a": 3.957, "c": 11.072}, "sites": [["Sr", "2c", 0.25, 0.25, 0.2699], ["Mn", "2a", 0.75, 0.25, 0], ["Au", "2b", 0.75, 0.25, 0.5], ["P", "2c", 0.25, 0.25, 0.8721]], "relaxed_in": "r²SCAN", "starting_structure": "a calculated one from the Alexandria database"}, "ground_state": {"method": "r²SCAN", "program": "our DFT code", "energy_above_hull_meV_per_atom": 61, "magnetic_order": "antiferromagnetic"}, "run_times": {"this_property": ["Our DFT code, r²SCAN single point with Bader charges (16 atoms, 324 k-points, spin-polarised): 30 s on 16 vCPUs (AMD EPYC)."]}}